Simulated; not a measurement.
{"step": "Ni(PF3)3* → Ni(PF3)2* + PF3*", "face": "NiSi(111)", "about": "Part of a network of reactions for the thermal atomic layer deposition of NiSi on itself. The slab was cut from the crystal at rev-vdW-DF2's lattice (a = 5.156, b = 3.364, c = 5.600 Å), and is 8.2 Å thick, with its lowest 57% of atoms held and Ni and Si outermost. In rev-vdW-DF2 it had the lowest surface energy, by only 1 to 3%, of 39 endings of 9 low-index faces that aren't polar, each in its smallest cell, at chemical potentials midway between those of the film's equilibria with its two neighbouring solids. In rev-vdW-DF2's tests of this slab with Cl, CO and an adatom, a finer k-mesh than the energies' moved an energy of adsorption by up to 0.01 eV (0.8%), a wider cell (where the site was the same) by 0.009 eV (0.7%), and more held layers by 0.03 eV (2.3%), where the percentages are of those energies' mean size.", "method": "Plane-wave PAW DFT in our DFT code. rev-vdW-DF2 made the structures and vibrations, from starts that learned potentials proposed, and r²SCAN+rVV10, optB88-vdW and RPBE are single points on those structures. optB88-vdW is close kin to rev-vdW-DF2, so their agreement shows little, and RPBE has no dispersion, so it binds large fragments too weakly. A star marks what is adsorbed. Each fragment is alone in its cell on a clean face, where a film that grows is crowded and rough. Energies are electronic, with no zero-point energy unless they say so. The slab is Ni56Si64, with its lowest 68 atoms held, in a cell of 1.54 nm² by 25 Å, with a dipole correction. Its k-mesh is 2×2 shifted for structures and 3×3 shifted for energies, which are extrapolated from a Gaussian smearing of 0.2 eV. Each energy had a search for lower electronic states. rev-vdW-DF2's also tested for a magnet, and the other methods have spin only where it found one. Wavenumbers are with the slab held still, so by the reduced mass the stretch of a bond to one of its atoms is too low, by up to about half where that atom is much the lighter. Reactants and products are each at their lowest found, and apart, from runs that aren't among those timed here. Atoms count as bonded within 1.22 times the sum of their covalent radii plus 0.1 Å, and hollows of different stacking aren't told apart.", "search": "The learned potential PET-MAD began 18 scans and 40 guesses with the bonds half made, and refined the lowest, which it also tried at 24 other places. Another learned potential climbed from 32 copies of the lowest tops. DFT tried 2 of the lowest paths, and a lower one may exist. Moves between sites and conformers are taken to be faster than the step. One calculator jumped between all these structures, which is the likely cause of any warning on its trajectory's energy.", "known_errors": ["Against 15 barriers of small molecules on Ru, Rh, Ir and NiAl, derived from measurements (three are those of functionals that match molecular beams, one of them RPBE), the mean absolute error was 0.41 eV (46% of the mean size) in rev-vdW-DF2, 0.50 (55%) in r²SCAN+rVV10, 0.35 (39%) in optB88-vdW and 0.16 (18%) in RPBE. On average rev-vdW-DF2 put the 7 from the gas 0.56 eV (77%) too low, the 5 splittings on the surface 0.29 eV (31%) too low and the 3 recombinations 0.28 eV (22%) too high. In rev-vdW-DF2, 29 differences between them of over 0.2 eV (0.87 on average) were 58% off, and 86% had the right sign. So rev-vdW-DF2 missed our pass mark (0.2 eV and 25%, with differences under 50% off and 85% right in sign). RPBE met it. Trends between faces are barely tested. No measured case had a halogen, a precursor or a large ligand, or was on Mo or a silicide.", "In all 26 whole reactions that were checked against tabulated enthalpies (of metal halides, carbonyls and RuO₄), all four methods put the way from the gaseous precursor to the film too far uphill, by a mean 1.6 to 1.9 eV a molecule (47% to 57% of the mean size). Their spread doesn't show this error, and how it's shared among the steps is unknown.", "A random 162 steps were searched again on PET-MAD alone, about three times as hard and from another seed. In rev-vdW-DF2 its top was over 0.1 eV lower (about 14% of a typical barrier) in 24, and that much higher in 11. Only 10 of the lower ones were converged saddles that lead to the products, and those were at most 0.5 eV lower.", "As a test of the program alone, VASP made r²SCAN+rVV10 single points on the same structures for 1099 steps of smaller fragments without spin. Its barriers differed from our DFT code's by a mean 0.004 eV (0.6% of their mean size), and by at most 0.03."], "outcome": "The top is a saddle that was converged on DFT's forces, with a negative curvature along its mode. DFT relaxations from its two sides gave the structures before and after it. Those could stop at 0.05 eV/Å, so either may be a shelf and no true minimum. The Ni–P distance is already 2.80 Å in the minimum before this saddle, which is past what counts as a bond. ", "top_above_the_reactants_eV": {"rev-vdW-DF2": 0.45, "r²SCAN+rVV10": 0.4, "optB88-vdW": 0.52, "RPBE": 0.71, "range": "0.31 eV, 60% of their mean size (0.12 eV without RPBE)"}, "reaction_energy_eV": {"rev-vdW-DF2": -0.6, "r²SCAN+rVV10": -0.86, "optB88-vdW": -0.46, "RPBE": -0.45, "range": "0.41 eV, 69% of their mean size (0.40 eV without RPBE)", "signs": "agree"}, "rates": {"about": "By transition-state theory, at kT/h over the highest in free energy of the top and the two sides, with no tunnelling, diffusion or count of equivalent paths. Where two fragments meet, a constant is per site, and is to be multiplied by both coverages. The adsorbate's atoms vibrate harmonically on a rigid slab, with imaginary modes and those under 50 cm⁻¹ raised to that, which understates the entropy of what is loosely bound.", "°C": [200, 300, 400], "forward": {"rev-vdW-DF2_zero_point_change_to_the_top_eV": -0.01, "rev-vdW-DF2_prefactor_over_the_top_at_300_°C_per_s": "9.7e+11", "log10_rate_constant_per_s": {"rev-vdW-DF2": [7.2, 8.1, 8.7], "r²SCAN+rVV10": [7.8, 8.6, 9.1], "optB88-vdW": [6.5, 7.5, 8.2], "RPBE": [4.5, 5.8, 6.7], "range": [3.3, 2.8, 2.4], "range_without_RPBE": [1.3, 1.1, 0.9]}}, "backward": {"rev-vdW-DF2_zero_point_change_to_the_top_eV": -0.02, "rev-vdW-DF2_prefactor_over_the_top_at_300_°C_per_s": "2.0e+12", "log10_rate_constant_per_s": {"rev-vdW-DF2": [1.2, 3.2, 4.6], "r²SCAN+rVV10": [-1.0, 1.4, 3.0], "optB88-vdW": [2.0, 3.8, 5.1], "RPBE": [0.1, 2.3, 3.8], "range": [3.0, 2.4, 2.1], "range_without_RPBE": [3.0, 2.4, 2.1]}}}, "in_rev-vdW-DF2": {"apart": {"Ni(PF3)3*": "Ni to 1 Ni and 1 Si", "Ni(PF3)2*": "Ni to 1 Ni and 3 Si", "PF3*": "P to 1 Ni"}, "along_the_path": {"before": {"eV_against_the_top_on_the_structures_mesh": -0.32, "parting_Ni1–P7_Å": 2.8, "bonded": "Ni to 2 Ni and 2 Si; P to 1 Ni"}, "top": {"eV_against_the_top_on_the_structures_mesh": 0.0, "parting_Ni1–P7_Å": 3.79, "bonded": "Ni to 1 Ni and 3 Si; P to 1 Ni"}, "after": {"eV_against_the_top_on_the_structures_mesh": -0.7, "parting_Ni1–P7_Å": 4.54, "bonded": "Ni to 1 Ni and 3 Si; P to 1 Ni"}}, "at_the_top": {"bonds_to_the_slab_Å": {"Ni1–Si(s)": [2.34, 2.65, 2.72], "Ni1–Ni(s)": [2.43], "P7–Ni(s)": [2.12]}, "own_bonds_Å": {"Ni1–P3": 2.1, "F2–P3": 1.58, "P3–F4": 1.58, "P3–F5": 1.58, "F6–P7": 1.58, "P7–F8": 1.58, "P7–F9": 1.58, "Ni1–P11": 2.12, "F10–P11": 1.58, "P11–F12": 1.59, "P11–F13": 1.58}, "bader_charge_e": -0.22, "bader_charges_e": {"Ni1": -0.07, "F2": -0.8, "P3": 2.35, "F4": -0.78, "F5": -0.81, "F6": -0.8, "P7": 2.34, "F8": -0.8, "F9": -0.8, "F10": -0.8, "P11": 2.35, "F12": -0.81, "F13": -0.79}, "work_function_eV": {"clean": 4.92, "with_it": 5.07}, "d_band_centre_of_the_bonded_atoms_when_clean_eV": -1.95, "largest_move_of_a_slab_atom_Å": 0.24, "wavenumbers_cm-1": "23i 16 29 32 40 47 59 64 87 90 93 125 157 167 171 179 191 201 203 273 299 334 338 341 349 354 360 475 476 487 780 790 801 803 804 814 819 820 853", "structure_Å": "Ni1 0.00 0.00 1.44; F2 1.61 -2.16 3.04; P3 0.15 -1.66 2.72; F4 -0.33 -1.49 4.22; F5 -0.51 -3.08 2.46; F6 -5.12 -1.05 2.56; P7 -3.69 -0.59 2.05; F8 -3.60 0.76 2.88; F9 -2.86 -1.50 3.04; F10 1.83 2.07 3.11; P11 0.36 1.59 2.80; F12 -0.30 3.02 2.60; F13 -0.12 1.38 4.29; Si(s) -0.89 -1.05 -0.46; Ni(s) 0.28 1.20 -0.66; Si(s) 2.16 0.05 -0.22; Si(s) -1.85 1.26 0.02; Ni(s) -3.29 -0.63 -0.03"}}, "notes": ["Whatever has over nine atoms other than H is in a wider cell than the rest. Each energy is taken against its own cell's clean slab."], "run_times": ["a search for a fragment's poses with the learned potential PET-MAD (133 atoms): 1,932 s on 16 vCPUs (AMD EPYC).", "a search for a step's saddles with the learned potential PET-MAD (133 atoms): 3,200 s on 16 vCPUs (AMD EPYC).", "rev-vdW-DF2 search for a saddle and its ends in our DFT code, with the learned potential PET-MAD choosing the steps, 3 runs (133 atoms): 495 to 2,558 s each on 16 vCPUs (AMD EPYC).", "rev-vdW-DF2 relaxation of a slab in our DFT code (120 atoms): 55 s on 16 vCPUs (AMD EPYC).", "rev-vdW-DF2 single point on a slab in our DFT code, with a search for lower electronic states, 3 runs (120 to 133 atoms): 33 to 584 s each on 16 vCPUs (AMD EPYC).", "r²SCAN+rVV10 single point on a slab in our DFT code, with a search for lower electronic states, 2 runs (120 to 133 atoms): 370 to 397 s each on 16 vCPUs (AMD EPYC, Intel Xeon).", "optB88-vdW single point on a slab in our DFT code, with a search for lower electronic states, 2 runs (120 to 133 atoms): 115 to 125 s each on 16 vCPUs (AMD EPYC).", "RPBE single point on a slab in our DFT code, with a search for lower electronic states, 2 runs (120 to 133 atoms): 73 to 103 s each on 16 vCPUs (AMD EPYC).", "searches for saddles and their ends with a learned potential, and not DFT (133 atoms): 35 s on one shared H100.", "rev-vdW-DF2 force constants of an adsorbate by finite differences in our DFT code, 3 runs (133 atoms): 663 to 851 s each on 16 vCPUs (AMD EPYC)."]}